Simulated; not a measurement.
{"material": "amorphous SiO₂/largely crystalline HfO₂ with an oxide layer of 75% B and 25% Zr", "family": "dipole layers between amorphous silica and largely crystalline hafnia", "design": {"dopant": "B", "codopant": "Zr", "share": 25}, "added_cations_1e14_per_cm2": {"B": 5.44, "Zr": 1.81}, "method": "Learned potentials made this structure. NEP89 quenched the two films, and PET-MAD relaxed them, and then, with every mass set to 25 u, melted the middle of the stack at 5000 K, held it at 3200 K for 4.5 ps, cooled it to 1400 K in 9 ps and then to 100 K, and relaxed it. r²SCAN at 500 eV (PAW, Γ point, dipole correction) then relaxed it for up to 12 steps, towards 0.12 eV/Å. Atoms tagged 0 stayed where the potentials put them, and those tagged 2 moved as one body. The undoped stacks' and crystalline oxides' values were calculated beforehand in the DFT code, with the same PAW files. A threshold shift is the vacuum step of a blank, which is the same stack with a layer of HfO₂, less this stack's.", "check_against_measurements": "This method missed its check: for six elements, differences between mean shifts were 0.32 V off, where 0.25 was allowed and predicting no change gives 0.44. That supports a large change's direction, and not its size. The other quantities are unchecked. No measured shift was compared for B. No measured shift was compared for Zr.", "limits": "There is no silicon channel, gate metal or fixed charge, and the layer was put at the interface by hand. The potentials have no explicit long-range electrostatics. PET-MAD's energies favour large dipoles more than r²SCAN's do, so it probably exaggerates differences between layers. The slab's free faces can set its gap. The melt's height is fixed by an assumed volume for each oxide, which the added thickness mostly repeats.", "note": "This is one small glass. Its step scatters from glass to glass by 0.6 to 1.2 V, depending on the layer, so only the mean of many is a prediction. A state's shares are as the DFT code divides it among the atoms, and another division would give other shares.", "zero_of_the_shifts": "The blank only adds HfO₂ to HfO₂, which should shift nothing, yet its vacuum step lies 0.26 ± 0.05 V from that of the stack with no layer, for an unknown cause. So the zero of these shifts is unsure by about that much, and those from the blank were mostly more negative than the measured ones. This layer's mean shift is negative from the blank and positive from the stack with no layer, so the calculation doesn't show which way it moves a threshold.", "threshold_shift_of_all_cells_V": {"mean": -0.006, "standard_error": 0.083, "cells": 126, "mean_from_the_stack_with_no_layer": 0.252}, "r2SCAN": {"vacuum_step_hafnia_less_silica_eV": -1.698, "slab_gap_eV": 4.176, "highest_filled_state_shares": {"O": 0.95, "Si": 0.02, "Hf": 0.01, "Zr": 0.01, "B": 0.01}, "lowest_empty_state_shares": {"O": 0.4, "Si": 0.0, "Hf": 0.6, "Zr": 0.0, "B": 0.0}, "threshold_shift_V": 0.302, "largest_force_left_eV_per_angstrom": 0.623, "dopants": {"B": {"effective_coordination_number": 2.78, "oxygen_bond_angstrom": 1.35, "share_of_its_oxygens_on_Si": 0.19, "share_of_its_oxygens_on_Hf": 0.56}, "Zr": {"effective_coordination_number": 4.97, "oxygen_bond_angstrom": 2.053, "share_of_its_oxygens_on_Si": 0.5, "share_of_its_oxygens_on_Hf": 0.1}}, "Si_O_Si_bridges": 44, "oxygens_on_one_Si": 8, "O_O_bonds": 0}, "structure_from_the_learned_potentials": {"cell_angstrom": [10.5, 10.5, 29.0], "elements": "O O Si O Si O O O O O Si Si O O O O O O O Si O O Si O O O O O Si O O O O Si O Si O Si O O Si O O O Si O O O Si O Si Si Si Si Si O O O O O O O O O Si Si Si Si O Si O Si O O O Hf O O O O O O O Hf Hf O O O O O Hf Hf O O O O O O Hf Hf O O Hf O Hf O O Hf Hf O Hf Hf O O Hf O Hf O O Hf O O O O O O Hf O Hf O O Hf O O O Hf O Hf Hf O O Hf Hf O Zr O B B O B O O O O B O Zr B O O O O O O B", "tags": "111011001000011111000100110010101011101010011011010000000011000001111111212212121112222111212211112111111221122112221222212122221122111211222112111111111111111111111", "positions_angstrom": [[0.017, 2.796, 13.211], [10.212, 4.64, 9.612], [2.348, 0.296, 9.537], [2.556, 7.418, 8.82], [9.816, 1.517, 12.474], [5.824, 2.383, 13.222], [2.048, 0.667, 7.993], [3.734, 3.728, 6.059], [1.39, 9.572, 9.976], [0.396, 8.59, 7.776], [4.088, 7.032, 8.47], [5.14, 9.681, 6.941], [4.251, 5.845, 7.382], [2.233, 3.614, 12.046], [3.829, 10.226, 9.934], [7.522, 4.454, 12.912], [0.141, 7.305, 9.933], [0.74, 5.693, 11.805], [7.866, 5.01, 7.67], [4.957, 4.532, 6.744], [5.914, 10.472, 8.142], [8.25, 10.481, 9.407], [1.022, 4.642, 8.633], [4.654, 8.32, 7.68], [6.791, 1.721, 10.747], [6.213, 8.992, 10.246], [7.579, 8.41, 7.971], [7.849, 2.363, 8.41], [10.49, 3.314, 14.771], [9.134, 9.117, 5.899], [8.089, 7.31, 13.571], [1.551, 3.405, 7.721], [7.075, 4.331, 10.086], [1.189, 8.236, 9.124], [5.282, 0.104, 12.111], [10.14, 5.944, 10.625], [4.299, 8.232, 11.734], [7.139, 3.821, 8.49], [3.45, 5.843, 11.837], [9.204, 5.132, 5.527], [2.158, 5.042, 11.354], [6.347, 9.361, 5.865], [3.873, 10.435, 6.268], [2.216, 4.936, 9.711], [4.876, 9.547, 10.993], [7.524, 7.031, 5.784], [6.105, 6.169, 11.942], [0.403, 0.3, 12.613], [2.306, 0.413, 6.409], [1.964, 1.627, 10.345], [7.704, 5.474, 6.122], [7.001, 9.549, 8.965], [0.225, 5.644, 5.915], [2.143, 3.384, 6.18], [7.676, 8.526, 6.346], [5.615, 3.677, 7.961], [6.231, 4.824, 5.715], [2.024, 1.841, 5.676], [4.905, 6.582, 9.756], [9.385, 1.821, 10.894], [0.423, 7.21, 5.459], [0.58, 5.734, 7.509], [1.295, 9.807, 5.744], [1.266, 4.502, 5.35], [0.193, 8.676, 6.184], [4.691, 6.714, 11.351], [7.348, 5.162, 11.456], [8.128, 1.528, 9.873], [8.644, 6.093, 11.153], [5.604, 1.673, 11.835], [4.319, 2.359, 11.123], [2.796, 2.197, 11.613], [9.155, 6.973, 21.815], [0.462, 5.35, 19.901], [7.405, 9.725, 23.588], [5.658, 8.436, 23.209], [4.168, 8.494, 19.32], [2.16, 4.453, 21.625], [9.124, 5.564, 17.997], [3.909, 2.043, 23.647], [5.147, 3.317, 17.477], [9.402, 0.055, 17.732], [0.716, 6.595, 16.065], [9.162, 3.194, 23.213], [0.407, 0.609, 22.114], [5.663, 4.444, 21.628], [0.411, 2.043, 23.642], [9.356, 8.2, 17.298], [10.247, 7.972, 19.681], [7.367, 5.729, 19.939], [9.156, 8.437, 23.207], [9.089, 9.577, 19.545], [3.902, 9.727, 23.583], [7.406, 7.285, 23.635], [4.069, 3.16, 19.788], [8.492, 1.229, 13.353], [3.826, 5.702, 19.927], [5.357, 0.416, 17.912], [7.407, 5.854, 22.109], [3.95, 1.748, 18.332], [7.469, 0.319, 20.067], [1.911, 8.126, 18.21], [5.771, 9.851, 19.456], [2.196, 5.607, 17.981], [2.252, 9.647, 19.485], [3.904, 7.287, 23.634], [3.907, 4.482, 23.58], [2.283, 4.293, 19.5], [0.588, 1.522, 17.67], [0.403, 9.728, 23.579], [3.906, 5.856, 22.109], [7.526, 6.829, 17.939], [2.16, 2.842, 18.109], [7.411, 2.041, 23.65], [3.908, 0.609, 22.121], [0.409, 4.484, 23.576], [3.731, 6.947, 18.168], [5.661, 9.695, 21.63], [2.158, 6.975, 21.811], [5.662, 3.191, 23.215], [2.16, 1.723, 21.826], [7.264, 3.244, 19.291], [5.657, 6.969, 21.818], [0.436, 2.165, 15.834], [2.155, 9.699, 21.625], [9.159, 4.448, 21.625], [2.16, 3.195, 23.211], [5.66, 1.72, 21.833], [1.53, 8.437, 15.254], [3.471, 7.632, 16.098], [9.158, 1.723, 21.829], [7.409, 0.606, 22.122], [1.101, 4.511, 14.868], [7.271, 8.533, 18.959], [5.593, 6.061, 18.042], [2.156, 8.439, 23.204], [2.387, 6.446, 14.44], [5.698, 4.412, 19.414], [0.406, 5.858, 22.103], [7.412, 4.481, 23.583], [9.151, 9.698, 21.628], [8.968, 4.179, 19.518], [0.356, 6.721, 18.25], [0.408, 7.288, 23.631], [6.665, 5.936, 14.423], [0.406, 9.71, 16.229], [9.818, 9.449, 16.999], [1.688, 0.21, 13.109], [7.202, 6.864, 16.029], [3.646, 6.826, 14.978], [6.193, 4.268, 15.48], [0.459, 0.172, 19.884], [2.355, 0.386, 17.904], [6.678, 2.09, 16.062], [1.353, 5.771, 15.18], [2.096, 9.674, 13.894], [7.461, 2.674, 14.308], [6.0, 3.21, 16.383], [10.446, 8.054, 13.967], [2.641, 1.152, 12.831], [10.151, 2.773, 18.856], [4.779, 6.548, 14.369], [9.003, 3.805, 15.099], [3.873, 0.455, 20.02], [9.253, 7.689, 13.782]]}, "structure_after_r2SCAN": {"cell_angstrom": [10.5, 10.5, 29.0], "elements": "O O Si O Si O O O O O Si Si O O O O O O O Si O O Si O O O O O Si O O O O Si O Si O Si O O Si O O O Si O O O Si O Si Si Si Si Si O O O O O O O O O Si Si Si Si O Si O Si O O O Hf O O O O O O O Hf Hf O O O O O Hf Hf O O O O O O Hf Hf O O Hf O Hf O O Hf Hf O Hf Hf O O Hf O Hf O O Hf O O O O O O Hf O Hf O O Hf O O O Hf O Hf Hf O O Hf Hf O Zr O B B O B O O O O B O Zr B O O O O O O B", "tags": "111011001000011111000100110010101011101010011011010000000011000001111111212212121112222111212211112111111221122112221222212122221122111211222112111111111111111111111", "positions_angstrom": [[-0.077, 2.904, 13.176], [10.202, 4.626, 9.598], [2.332, 0.3, 9.539], [2.556, 7.418, 8.82], [9.779, 1.58, 12.466], [5.746, 2.43, 13.199], [2.048, 0.667, 7.993], [3.734, 3.728, 6.059], [1.384, 9.57, 9.982], [0.396, 8.59, 7.776], [4.088, 7.032, 8.47], [5.14, 9.681, 6.941], [4.251, 5.845, 7.382], [2.236, 3.624, 12.052], [3.82, 10.244, 9.925], [7.453, 4.466, 12.842], [0.146, 7.294, 9.923], [0.708, 5.668, 11.793], [7.866, 5.01, 7.67], [4.957, 4.532, 6.744], [5.914, 10.472, 8.142], [8.242, 10.483, 9.418], [1.022, 4.642, 8.633], [4.654, 8.32, 7.68], [6.789, 1.742, 10.744], [6.202, 9.002, 10.244], [7.579, 8.41, 7.971], [7.849, 2.363, 8.41], [10.343, 3.433, 14.722], [9.134, 9.117, 5.899], [8.209, 7.231, 13.564], [1.551, 3.405, 7.721], [7.039, 4.347, 10.068], [1.189, 8.236, 9.124], [5.279, 0.13, 12.095], [10.129, 5.936, 10.602], [4.269, 8.267, 11.728], [7.139, 3.821, 8.49], [3.419, 5.868, 11.818], [9.204, 5.132, 5.527], [2.137, 5.045, 11.351], [6.347, 9.361, 5.865], [3.873, 10.435, 6.268], [2.208, 4.931, 9.712], [4.865, 9.57, 10.981], [7.524, 7.031, 5.784], [6.102, 6.24, 11.926], [0.394, 0.407, 12.663], [2.306, 0.413, 6.409], [1.939, 1.631, 10.343], [7.704, 5.474, 6.122], [7.001, 9.549, 8.965], [0.225, 5.644, 5.915], [2.143, 3.384, 6.18], [7.676, 8.526, 6.346], [5.615, 3.677, 7.961], [6.231, 4.824, 5.715], [2.024, 1.841, 5.676], [4.897, 6.598, 9.764], [9.38, 1.844, 10.876], [0.423, 7.21, 5.459], [0.58, 5.734, 7.509], [1.295, 9.807, 5.744], [1.266, 4.502, 5.35], [0.193, 8.676, 6.184], [4.656, 6.749, 11.353], [7.32, 5.201, 11.409], [8.123, 1.532, 9.868], [8.626, 6.107, 11.105], [5.581, 1.699, 11.807], [4.305, 2.368, 11.068], [2.791, 2.214, 11.588], [8.833, 7.225, 21.565], [0.142, 5.782, 19.727], [7.083, 9.978, 23.339], [5.336, 8.689, 22.959], [3.714, 8.69, 19.101], [1.838, 4.705, 21.376], [8.852, 5.864, 17.815], [3.587, 2.295, 23.398], [4.95, 3.448, 17.33], [9.182, 0.307, 17.49], [0.386, 6.672, 15.891], [8.839, 3.446, 22.964], [0.085, 0.861, 21.865], [5.341, 4.697, 21.379], [0.089, 2.295, 23.392], [8.991, 8.48, 17.425], [10.512, 8.536, 19.46], [7.075, 5.949, 19.722], [8.834, 8.69, 22.958], [8.775, 9.828, 19.283], [3.58, 9.979, 23.333], [7.084, 7.538, 23.386], [3.724, 3.353, 19.56], [8.433, 1.302, 13.321], [3.511, 5.873, 19.702], [5.004, 0.535, 17.66], [7.085, 6.106, 21.859], [3.632, 1.902, 18.112], [7.163, 0.529, 19.783], [1.636, 8.394, 17.552], [5.396, 10.034, 19.243], [1.86, 5.831, 17.817], [1.771, 9.726, 19.223], [3.582, 7.54, 23.385], [3.585, 4.735, 23.331], [1.884, 4.437, 19.263], [0.334, 1.808, 17.692], [0.081, 9.981, 23.33], [3.583, 6.108, 21.859], [7.19, 7.038, 17.765], [1.953, 3.066, 17.783], [7.089, 2.293, 23.4], [3.586, 0.861, 21.871], [0.087, 4.736, 23.327], [3.453, 7.102, 17.957], [5.339, 9.948, 21.381], [1.836, 7.228, 21.561], [5.339, 3.444, 22.966], [1.838, 1.976, 21.577], [7.054, 3.487, 19.079], [5.335, 7.222, 21.569], [0.117, 2.255, 15.806], [1.832, 9.951, 21.375], [8.837, 4.7, 21.376], [1.838, 3.447, 22.961], [5.338, 1.972, 21.584], [1.392, 8.509, 15.297], [3.484, 7.673, 15.951], [8.836, 1.976, 21.58], [7.087, 0.858, 21.872], [1.016, 4.555, 14.882], [6.914, 8.7, 18.854], [5.294, 6.211, 17.858], [1.834, 8.692, 22.955], [2.237, 6.518, 14.426], [5.373, 4.563, 19.191], [0.084, 6.11, 21.854], [7.09, 4.734, 23.334], [8.829, 9.951, 21.379], [8.693, 4.497, 19.328], [0.11, 6.99, 18.046], [0.086, 7.54, 23.381], [6.585, 6.019, 14.3], [-0.169, 9.621, 15.797], [9.462, 9.643, 16.779], [1.666, 0.325, 13.196], [6.916, 7.123, 15.867], [3.552, 6.858, 14.839], [6.112, 4.404, 15.418], [0.087, 0.608, 19.65], [1.952, 0.564, 17.723], [6.59, 2.228, 16.025], [1.167, 5.855, 15.105], [2.034, 9.879, 14.103], [7.393, 2.74, 14.248], [5.878, 3.339, 16.298], [10.589, 8.012, 13.643], [2.659, 1.191, 12.824], [10.242, 3.32, 18.887], [4.652, 6.532, 14.187], [8.87, 4.004, 15.0], [3.546, 0.663, 19.785], [9.389, 7.632, 13.635]]}, "run_times": ["melt and quench of 2 cells with the learned potential PET-MAD, 64 runs (165 atoms): 2,003 to 8,393 s each on 4 vCPUs (AMD EPYC, Intel Xeon).", "r²SCAN relaxation, 128 runs (165 atoms): 113 to 844 s each on 16 vCPUs (AMD EPYC, Intel Xeon).", "HSE06 single point, 4 runs (165 atoms): 447 to 680 s each on 16 vCPUs (AMD EPYC, Intel Xeon)."]}